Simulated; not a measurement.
{"formula": "InAlS3", "space_group": "P6_1", "property": "refractive index and optical absorption", "method": {"name": "r²SCAN by independent particles, moved to HSE06's gap, without excitons, local fields, phonons or spin–orbit coupling", "program": "dft", "known_error": "In our tests on 54 crystals with direct gaps over 1.2 eV, it missed the refractive index measured below the gap by 3% on average, while Abbe numbers were about a quarter too high, and absorption near the edge was often only half the measured."}, "notes": ["The onsets share the error of HSE06's gap. In our tests on 150 semiconductors to which it gave 1 to 4 eV, HSE06 missed the measured gap by 0.3 eV on average, and was up to about 1 eV too narrow in ionic ones.", "Coordinates of k are in the reciprocal axes of the conventional cell.", "The remaining notes are on the crystal's structure and ground state.", "The gap in r²SCAN is typically 20 to 30% too narrow, by our tests."], "structure": {"cell": {"a": 6.777, "c": 17.971}, "sites": [["In", "6a", 0.0001, 0.3331, 0], ["Al", "6a", 0.018, 0.3337, 0.6381], ["S", "6a", 0.0053, 0.2942, 0.5115], ["S", "6a", 0.0306, 0.66, 0.3519], ["S", "6a", 0.0334, 0.3654, 0.1495]], "relaxed_in": "r²SCAN", "starting_structure": "a calculated one from the Materials Project"}, "values": {"refractive_index_at_long_wavelengths": 2.26, "electronic_permittivity": 5.13, "refractive_index_at_589_nm": 2.37, "refractive_index_at_589_nm_by_polarisation": {"across c": 2.37, "along c": 2.38}, "birefringence_at_long_wavelengths": 0.012, "birefringence_at_589_nm": 0.011, "abbe_number": 16, "onset_of_direct_absorption_at_1_per_μm_eV": 3.59, "onset_above_band_gap_eV": 0.15, "onset_of_direct_absorption_at_10_per_μm_eV": 3.94, "direct_absorption_at_589_nm_per_μm": 0, "efficiency_of_an_ideal_solar_cell_0.5_μm_thick_by_direct_absorption_percent": 0.9}, "ground_state": {"method": "r²SCAN", "program": "dft", "energy_above_hull_meV_per_atom": 0, "magnetic_order": "none"}, "notes_on_the_results": {"notes": ["Every transition is moved up by 0.52 eV, which makes the least direct gap 3.53 eV, as in HSE06. The band gap in HSE06 is 3.44 eV, and without phonons nothing is absorbed between the two.", "The transition across r²SCAN's least direct gap, at a point near k = (0, 0, 0.11), is weak: its Kane energy 2|p|²/m is 0.83 eV, as a mean over polarisations (0.00 across c and 2.5 along c). The first transition at that point whose mean Kane energy is 1 eV or more lies 0.10 eV higher.", "The polarisations' onsets lie close together: their spread, from where one reaches 1 per μm to where all do, is 0.06 eV.", "Up to 11 eV, the mean ε₂, smoothed by 0.1 eV, has peaks of 5.2 at 4.9 eV and 8.7 at 7.0 eV."]}, "run_times": {"this_property": ["HSE06 single point with band energies (30 atoms, 32 k-points, bands at 4 k-points): 52 s on 32 vCPUs (AMD EPYC).", "r²SCAN single point with independent-particle optics (30 atoms, 32 k-points, 233 bands, k·p interpolation between the k-points): 2.2 min on 4 vCPUs (AMD EPYC).", "r²SCAN single point with independent-particle optics (30 atoms, 32 k-points, 1 k-point for the optics, 59 empty bands): 61 s on 4 vCPUs (AMD EPYC).", "Together these used 41 vCPU-minutes."]}}